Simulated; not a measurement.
{"formula": "Ga4GeSb2Se", "space_group": "I-42m", "property": "second-order optical susceptibility", "method": {"name": "r²SCAN perturbation theory to third order, for the electrons at low frequency with the ions held, on the structure from r²SCAN+rVV10", "program": "The DFT code, with our own scripts for the figures over directions", "known_error": "The error of these figures isn't known, since our tests against measurement counted no such run."}, "notes": ["The response has local fields but no excitons, and keeps r²SCAN's own gap, which is about 0.4 eV on its k-mesh, though a mesh can miss the band edges.", "A direction in square brackets is a lattice vector's.", "If spin–orbit coupling, which this response leaves out, makes the real gap narrower than r²SCAN's is without it, the electrons' response is probably larger, and if it closes or inverts the gap these values don't hold.", "The remaining notes are on the crystal's structure and ground state.", "The ground state's two gaps alone don't show whether spin–orbit coupling has inverted the bands.", "With spin–orbit coupling a gap in r²SCAN+rVV10 is usually too narrow, unless the bands are inverted, so it needn't be nearer the real one than the gap without."], "caution": "Some of these results are doubtful; see the notes after them.", "structure": {"cell": {"a": 5.921, "c": 11.854}, "sites": [["Ga", "8i", 0.2395, 0.2395, 0.1182], ["Ge", "2a", 0, 0, 0], ["Sb", "4d", 0, 0.5, 0.25], ["Se", "2b", 0, 0, 0.5]], "relaxed_in": "r²SCAN+rVV10", "starting_structure": "a calculated one from the Alexandria database"}, "values": {"powder_d_pm_per_V": null, "largest_d_with_pump_and_harmonic_polarised_alike_pm_per_V": null}, "ground_state": {"method": "r²SCAN+rVV10", "program": "dft", "energy_above_hull_meV_per_atom": 27, "magnetic_order": "none"}, "notes_on_the_results": {"notes": ["This run failed a check, so its figures are only in these notes, as calculated, and aren't given as values. In r²SCAN+rVV10 the least direct gap is only 0.37 eV, under our limit of 0.7 eV, below which a response of third order depends strongly on the gap, and may not be converged.", "d = χ⁽²⁾/2 in pm/V, with x, y and z along a, b and c: d₁₄ = −316, and symmetry gives the rest.", "Kurtz and Perry's root mean square over orientations, as for a powder, is 267 pm/V. With the pump and its harmonic polarised alike, d reaches 365 pm/V, along [221].", "The electrons' refractive index at low frequency is 3.786 for light polarised across c and 3.833 along it. Miller's ratio, the powder's d over the cube of the mean susceptibility of 13.5, is 0.110 pm/V. The run bounds its own numerical error at 0.04 pm/V in an entry of d.", "The remaining notes are on the crystal's structure and ground state.", "In r²SCAN+rVV10, a gap as narrow as this crystal's is often half the real one, or less."]}, "run_times": {"this_property": ["r²SCAN DFPT Raman tensors and χ⁽²⁾ with their ground state (8 atoms, 4×4×4 k-mesh, 9×9×9 k-mesh for the density and further k-points of its own for the field's response): 45 min on 16 vCPUs (AMD EPYC)."]}}